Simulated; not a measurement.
{"formula": "Sr7Hf(BO3)6", "space_group": "R-3", "property": "point defect", "of": {"defect": "interstitial H"}, "method": {"name": "HSE06 supercell at one k-point, with the atoms held where r²SCAN left them after a search in PBEsol, and corrected for its size", "program": "VASP 6.6.1, with our DFT code for the band gap and the permittivities, and pydefect 0.10.1 for the correction", "known_error": "Hydrogen's levels were 0.09 eV from measured ones on average in eight semiconductors, though in wide gaps it came out deep where a shallow state is also seen."}, "notes": ["Charges from +1 to −1 were calculated, in a supercell of 64 atoms whose images lie 9.6 Å apart. There, at one mean-value k-point, away from Γ, VASP relaxed ten defect structures with PBEsol, and then, with r²SCAN, the best at each charge that the defect held. A relaxation stops, often at its first step in the second functional, once it is predicted to gain under 4 meV more in the first or 8 meV in the second, and that gain is counted. One that runs out of steps may have up to 50 meV left. The size correction (after Kumagai and Oba) uses a static permittivity of 10.5 to 11.1 by axis.", "VASP then ran HSE06 on three of the defect's structures and on the perfect cell, with the atoms held. Those are the states that were stable in r²SCAN or might become so, and the hybrid hasn't tested any other charge. The valence-band top is the perfect cell's highest level, moved by r²SCAN's step from its k-point to the true top, and the gap of 6.1 eV is HSE06's by our DFT code. These values leave out spin–orbit coupling, which hardly changes the ground state's gap.", "Only its likeliest places were calculated, so a lower one may have been missed. Only the nearest neighbours are listed, so longer bonds may be left out.", "The remaining notes are on the crystal's structure and ground state.", "The gap in r²SCAN is typically 20 to 30% too narrow, by our tests."], "caution": "Some of these results are doubtful; see the notes after them.", "values": {"host_band_gap_eV": 6.12, "stable_charges": [1, -1], "transition_levels": [{"charges": "+1/-1", "above_valence_band_eV": 3.59, "below_conduction_band_eV": 2.53}]}, "structure": {"cell": {"a": 12.497, "c": 9.413}, "sites": [["Sr", "3a", 0, 0, 0], ["Sr", "18f", 0.0406, 0.4628, 0.316], ["Hf", "3b", 0, 0, 0.5], ["B", "18f", 0.0553, 0.1988, 0.2429], ["O", "18f", 0.0067, 0.7428, 0.7992], ["O", "18f", 0.0399, 0.1561, 0.3844], ["O", "18f", 0.0475, 0.8669, 0.1581]], "relaxed_in": "r²SCAN", "starting_structure": "a calculated one from the Materials Cloud three-dimensional crystals database, as copied in the data set Massive Atomic Diversity"}, "ground_state": {"method": "r²SCAN", "program": "our DFT code", "energy_above_hull_meV_per_atom": 0, "magnetic_order": "none"}, "notes_on_the_results": {"notes": ["As the Fermi level rises through the gap, the defect's charge goes from +1 to −1. (+1/−1) lies 3.59 eV above the valence-band top and 2.53 eV below the conduction-band bottom. It takes more than one electron at once (negative U), and there the charge 0 lies 1.54 eV higher.", "Counting from the valence-band top, the study from r²SCAN's energies, in the same gap, has (+1/−1) at 3.55 eV.", "At a charge of +1, it has 1 O at 1.06 Å. At a charge of −1, it has 1 B at 1.31 Å.", "HSE06 often makes so wide a gap too narrow, by a few tenths of an eV or, in the widest, by over 2 eV, so levels may lie further from one edge or both than is given, and one just inside the true gap may be missed."]}, "run_times": {"this_property": ["Our DFT code, HSE06 single point with band energies (32 atoms, 3×3×3 k-mesh, bands at 1 k-point): 1.9 min on 16 vCPUs (AMD EPYC).", "Our DFT code, r²SCAN single point with band energies (32 atoms, 54 k-points, bands at 4 k-points): 10 s on 16 vCPUs (AMD EPYC).", "Our DFT code, r²SCAN DFPT Γ-point phonons, permittivity and Born charges with their ground state (32 atoms, 3×3×3 k-mesh, further k-points of its own for the field's response): 76 s on 16 vCPUs (AMD EPYC).", "pydefect, finite-size charge corrections, 13 runs: 2 to 3 s each on 4 vCPUs (AMD EPYC), summing to 35 s.", "Its runs, timed or not, include those on the perfect crystal, and the semilocal search for the defect's structures."]}}